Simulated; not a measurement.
{"formula": "Ba2Rh2Sb", "space_group": "C2/c", "property": "optical response and colour of a metal", "method": {"name": "r²SCAN+rVV10", "program": "dft", "known_error": "In our tests on 21 metals, its reflectance near 633 nm missed the measured one by 4 percentage points in the median, but by 19 to 28 in copper, TiN and AuAl₂, and in an earlier test by 38 in VN."}, "notes": ["The spectrum is that of independent particles, without local fields or spin–orbit coupling. The free electrons' damping isn't calculated, but taken as 0.1 eV. The transitions between bands are smeared by 0.1 eV, and their lifetimes, which would smooth peaks and dips, are left out.", "A reflectance is a flat surface's at normal incidence, and the colour is that of its mirror reflection in daylight. They and ε are means over polarisations. The film is free-standing and has that mean ε, and the sunlight is AM1.5G. The sphere is far smaller than the wavelength, and a value for a range is a mean over photon energy.", "The lowest plasmon is taken as the first energy at which ε₁ rises through zero with an ε₂ under 2, or under 5 if that zero is sharp. The strongest peak of energy loss can lie far higher. Over 8 eV ε₁ often grazes zero, so the plasmon can be many eV wide, and another zero could have counted. Its energy hasn't been tested against measurement."], "values": {"unscreened_plasma_energy_of_free_electrons_eV": 1.63, "least_unscreened_plasma_energy_over_polarisations_eV": 1.29, "polarisation_of_plasmon_and_onset": "in the direction in which the crystal conducts best", "lowest_plasmon_eV": 10.82, "interband_onset_eV": null, "reflectance_percent": {"450 nm": 44, "550 nm": 50, "633 nm": 51, "650 nm": 52}, "permittivity_at_633_nm": {"ε1": 3.6, "ε2": 18}, "interband_ε2": {"0.5 eV": 42, "0.75 eV": 31, "1 eV": 25, "1.25 eV": 23, "1.5 eV": 19, "2 eV": 17, "3 eV": 12, "5 eV": 5.7}, "colour_CIELAB": {"L*": 76, "a*": -1, "b*": 5, "C*": 5}, "sunlight_absorbed_by_an_opaque_piece_percent": 49, "daylight_through_a_10_nm_film_percent": 28, "width_of_hyperbolic_range_eV": 0.0, "absorption_of_a_small_sphere_in_water_um2_per_um3": {"400 to 700 nm": 17, "700 to 1350 nm": 4.7}, "mean_interband_ε2_from_800_to_2500_nm": 27}, "structure": {"cell": {"a": 10.266, "b": 6.255, "c": 8.259, "beta": 101.93}, "sites": [["Ba", "8f", 0.1456, 0.1331, 0.1429], ["Rh", "8f", 0.1318, 0.3665, 0.4992], ["Sb", "4e", 0, 0.6064, 0.25]], "relaxed_in": "r²SCAN+rVV10", "starting_structure": "a calculated one from the Alexandria database"}, "ground_state": {"method": "r²SCAN+rVV10", "program": "dft", "energy_above_hull_meV_per_atom": 78, "magnetic_order": "none"}, "notes_on_the_results": {"notes": ["The free electrons' plasma energy is 1.63 eV (2.1 at 36° from a, 1.4 at 48° from c and 1.3 along b). The plasmon is given for light polarised in the direction in which the crystal conducts best. That polarisation's ε₁ first rises through zero at 0.29 eV, but with an ε₂ of 114 that is too damped to count as a plasmon. The lowest zero that is sharp, or has little loss, is the plasmon at 10.82 eV.", "For light polarised in the direction in which the crystal conducts best, the ε₂ of the transitions between bands is already over 1 at 0.3 eV, the lowest energy that is looked at, so no onset is given. A clear window, in which it stays under 1 just above the plasmon, is looked for only where the plasmon lies under 5 eV.", "At 633 nm, by axis, ε is −5.7 + 15i at 18° from c, 7.2 + 17i along b and 9.2 + 21i at 30° from a. Depending on the polarisation, the reflectance runs from 47 to 57%, a contrast of 11 points by the unrounded values.", "The absorption of a small sphere of it in water has no strong, clear peak between 0.5 and 5 eV, but rises to 70 μm² per μm³ by 5 eV. The sphere's plasmon needs ε₁ near −3.5 and a small ε₂.", "From 0.55 eV to 3.49 eV, ε₁ is negative for one polarisation and positive for another, and that is the widest of several such stretches. But to count as hyperbolic it has to be larger in size than ε₂ in both, and no such range is 0.05 eV wide. Within that stretch it comes nearest at 1.60 eV, where ε is −12 + 23i at 20° from c and 13 + 15i at 32° from a."]}, "run_times": {"this_property": ["r²SCAN+rVV10 single point with independent-particle optics (10 atoms, 245 k-points, 182 bands, k·p interpolation between the k-points): 95 s on 16 vCPUs (AMD EPYC)."]}}